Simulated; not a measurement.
{"formula": "Th2(BO4)(PO4)", "space_group": "P2_1/c", "property": "band gap under pressure", "method": {"name": "r²SCAN, from cells of slightly less and more volume with the shape and atoms relaxed, at 0 K", "program": "dft", "known_error": "In our tests of r²SCAN on nine mostly stiff crystals without moments, the gap's dE/d ln V was on average 1.0 eV from the measured one and its dE/dP 7 meV per GPa, though a soft crystal's error per GPa can be many times that."}, "notes": ["The slopes leave out spin–orbit coupling, which can change them.", "The remaining notes are on the crystal's structure and ground state.", "The gap in r²SCAN is typically 20 to 30% too narrow, by our tests."], "structure": {"cell": {"a": 8.522, "b": 7.947, "c": 8.269, "beta": 103.49}, "sites": [["Th", "4e", 0.186, 0.1943, 0.0453], ["Th", "4e", 0.2393, 0.6835, 0.9231], ["B", "4e", 0.0317, 0.5586, 0.2165], ["P", "4e", 0.4559, 0.0452, 0.7829], ["O", "4e", 0.0553, 0.1065, 0.6511], ["O", "4e", 0.089, 0.5627, 0.4005], ["O", "4e", 0.1101, 0.6999, 0.1511], ["O", "4e", 0.144, 0.0877, 0.3222], ["O", "4e", 0.3591, 0.5754, 0.6754], ["O", "4e", 0.366, 0.19, 0.844], ["O", "4e", 0.3878, 0.0457, 0.5924], ["O", "4e", 0.4304, 0.6253, 0.3563]], "relaxed_in": "r²SCAN", "starting_structure": "a measured one from the Crystallography Open Database"}, "values": {"gap_slope_with_pressure_meV_per_GPa": 30.8, "gap_slope_with_log_volume_eV": -4.36, "least_direct_gap_slope_with_log_volume_eV": -4.45, "hydrostatic_bulk_modulus_GPa": 142}, "ground_state": {"method": "r²SCAN", "program": "dft", "energy_above_hull_meV_per_atom": 0, "band_gap_eV": 5.17, "band_gap_with_spin_orbit_eV": 5.07, "magnetic_order": "none"}, "notes_on_the_results": {"notes": ["With 2% less and more volume (steps of 0.02 in ln V), and the shape and atoms relaxed, the pressure changes by +2.99 and −2.68 GPa, which is a bulk modulus of 142 GPa. Each 1% of volume changes a by 0.50%, b by 0.16% and c by 0.27%, and the angles too.", "The r²SCAN gap changes by +86 meV when squeezed and by −89 meV when stretched, so dE/d ln V is −4.36 eV and dE/dP is 30.8 meV per GPa.", "The least direct gap changes by +85 meV when squeezed and by −93 meV when stretched, so its dE/d ln V is −4.45 eV and its dE/dP is 31.5 meV per GPa."]}, "run_times": {"this_property": ["r²SCAN relaxation in a fixed cell, 9 runs (48 atoms, 80 k-points): from 56 s (4 steps) to 2.4 min (6 steps) on 16 vCPUs (Intel Xeon), summing to 14 min.", "r²SCAN single point with band energies, 3 runs (48 atoms, 3×3×3 k-mesh): from 30 s (bands at 50 k-points) to 40 s (bands at 49 k-points) on 16 vCPUs (Intel Xeon), summing to 1.8 min.", "Together these used 4.2 vCPU-hours."]}}